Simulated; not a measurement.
{"formula": "Ti3MnC2As2", "space_group": "P3m1", "property": "relaxed structure and formation energy", "method": {"name": "r²SCAN", "program": "dft", "known_error": "On magnetic metals in our tests, it missed measured formation enthalpies by 0.08 eV per atom and volumes by 2% on average. Its competing phases and elements may have used any of our builds. Put on one zero, their energies agreed within 0.13 meV per atom in nine of ten, but about one magnetic run in fifty ended in another state."}, "notes": ["A learned potential took the relaxation's first steps, and DFT finished it. No distortion of lower symmetry was looked for, except any that an order of spins or orbitals brings, so the crystal may be unstable against one.", "The hull is built from a list of measured and predicted phases of these elements, in the same method. Most of those were relaxed by a learned potential and then loosely by DFT, which in a few left the potential's cell as it was.", "In our tests the cohesive energies of 22 transition metals missed by 0.4 eV per atom on average, and a compound carries its elements' errors in proportion.", "The states at the Fermi level are averaged over about 0.1 eV.", "A label such as Ti1 counts that element's sites, in the structure's order.", "Our list of phases has no other structure of this formula, so none was compared.", "r²SCAN can give a metal moments that are too large, or that the real one lacks, and can choose the wrong order."], "caution": "Some of these results are doubtful; see the notes after them.", "values": {"formation_energy_eV_per_atom": -0.786, "energy_above_hull_meV_per_atom": 93, "cohesive_energy_eV_per_atom": 5.57, "band_gap_eV": 0.0, "states_at_fermi_level_per_eV_per_atom": 0.47, "unenhanced_sommerfeld_coefficient_mJ_per_K2_per_mol_of_atoms": 1.11, "density_g_per_cm3": 6.05, "volume_Å3_per_atom": 12.78, "magnetic_order": "ferromagnetic", "kind_of_order_is_decided_in_this_method": false, "net_moment_μB_per_formula_unit": 2.01, "dimensions_of_bonding": 3, "is_polar": true, "nearest_neighbours_Å": {"Mn–C": 2.1, "Ti–C": 2.14, "Mn–As": 2.46, "Ti–As": 2.61}, "neighbours": {"Ti1": "3 C at 2.14 Å, 3 As at 2.61 Å, 3 Mn at 2.79 Å and 6 Ti at 3.20 Å [TiC₃As₃ octahedron, angles 76 to 97°]", "Ti2 and Ti3": "3 C at 2.16 to 2.17 Å, 3 As at 2.61 to 2.64 Å and 9 Ti at 2.92 to 3.20 Å [TiC₃As₃ octahedron, angles 74 to 95°]", "Mn": "3 C at 2.10 Å, 3 As at 2.46 Å and 3 Ti at 2.79 Å [MnC₃As₃ octahedron, angles 81 to 99°]", "C1": "6 Ti (3 at 2.16 and 3 at 2.17 Å)", "C2": "3 Mn at 2.10 Å and 3 Ti at 2.14 Å", "As1": "3 Mn at 2.46 Å and 3 Ti at 2.64 Å", "As2": "6 Ti at 2.61 Å"}, "shortest_distances_of_other_pairs_Å": {"Mn–Mn": 3.2}, "lowest_mixture_of_other_formulas": [{"formula": "TiC", "space_group": "Fm-3m", "share_of_atoms": 0.5, "formation_energy_eV_per_atom": -0.98, "structure_is_from": "the Materials Project"}, {"formula": "TiMnAs2", "space_group": "P-3m1", "share_of_atoms": 0.5, "formation_energy_eV_per_atom": -0.778, "structure_is_by_analogy": true}], "energy_above_that_mixture_meV_per_atom": 93}, "structure": {"cell": {"a": 3.196, "c": 11.556}, "sites": [["Ti", "1a", 0, 0, 0], ["Ti", "1a", 0, 0, 0.3188], ["Ti", "1b", "1/3", "2/3", 0.5147], ["Mn", "1b", "1/3", "2/3", 0.8193], ["C", "1c", "2/3", "1/3", 0.4169], ["C", "1c", "2/3", "1/3", 0.9062], ["As", "1a", 0, 0, 0.6785], ["As", "1b", "1/3", "2/3", 0.1595]], "relaxed_in": "r²SCAN", "before_relaxation": {"source": "a calculated one from the Open Quantum Materials Database", "space_group": "P3m1", "cell": {"a": 3.169, "c": 11.706}, "sites": [["Ti", "1a", 0, 0, 0], ["Ti", "1a", 0, 0, 0.3205], ["Ti", "1b", "1/3", "2/3", 0.5153], ["Mn", "1b", "1/3", "2/3", 0.8257], ["C", "1c", "2/3", "1/3", 0.418], ["C", "1c", "2/3", "1/3", 0.9035], ["As", "1a", 0, 0, 0.6805], ["As", "1b", "1/3", "2/3", 0.1606]]}}, "notes_on_the_results": {"notes": ["Through its 3 C and 3 As, Ti1 shares a face with 1 Ti, edges with 6 Ti and 3 Mn, and corners with 6 Ti (Ti–As–Ti 139°) and 3 Mn. Through its 3 C and 3 As, Ti2 shares a face with 1 Ti, edges with 9 Ti, and corners with 9 Ti (Ti–C/As–Ti 139 to 180°). Through its 3 C and 3 As, Ti3 shares a face with 1 Mn, edges with 9 Ti, and corners with 3 Ti (Ti–C–Ti 180°) and 6 Mn. Through its 3 C and 3 As, Mn shares a face with 1 Ti, edges with 3 Ti and 6 Mn, and corners with 9 Ti.", "The formation energy is relative to ω-Ti (lower in r²SCAN than its usual form), antiferromagnetic δ-Mn (lower in r²SCAN than its usual form), graphite and black As (not its usual form).", "The magnetic order is undecided, since the lowest states are too close to rank with confidence."]}, "run_times": {"relaxation_and_ground_state": ["The learned potential PET-OMat, first guess at the structure, which DFT may not use (8 atoms): 9 s on 4 vCPUs (AMD EPYC).", "r²SCAN single point, 8 runs (8 atoms): from 5 s (363 k-points, light settings) to 19 s (576 k-points, spin-polarised, light settings) on 4 vCPUs, summing to 88 s.", "r²SCAN single point, 10 runs (spin-polarised): from 7 s (16 atoms, 225 k-points, light settings) to 65 s (32 atoms, 108 k-points, light settings) on 16 vCPUs, summing to 4.0 min.", "r²SCAN relaxation (8 atoms, 576 k-points, spin-polarised, 5 steps): 29 s on 16 vCPUs (Intel Xeon).", "r²SCAN single point with band energies (8 atoms, 1,152 k-points, bands at 230 k-points, spin-polarised): 20 s on 16 vCPUs (AMD EPYC).", "Together these used 83 vCPU-minutes."]}}